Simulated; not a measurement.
{"formula": "InSnSbSe", "space_group": "R3m", "property": "Seebeck coefficient against doping and temperature", "of": {"carriers": "electrons"}, "method": {"name": "Boltzmann equation at a constant relaxation time, on r²SCAN's bands with spin–orbit coupling and without rVV10", "program": "The DFT code and BoltzTraP2 26.3.1", "known_error": "In our tests on six undoped semimetals at 300 K, it had the wrong sign in four, and missed the measured coefficients by 9 to 177 μV/K. In later tests with the DFT code on ScAs and WSi₂, whose bands overlap by over 1 eV, it had the right signs, and missed their small coefficients by up to 7 μV/K. Our only test on a doped crystal whose bands overlap by over 0.1 eV in r²SCAN was Cu₃SbSe₄, which is really a semiconductor, and there it missed measured coefficients by up to 340 μV/K."}, "notes": ["BoltzTraP2 interpolated the bands from 611 k-points that symmetry leaves distinct, and misses further points near the edges by about 2 meV.", "Each mass is that of one parabolic band with as many electrons and the same conductivity or Seebeck coefficient. Those are of the electrons alone, and count the undoped crystal's own among them.", "The values without an axis are for grains of all orientations side by side.", "While one sign of carrier conducts, the coefficient depends on how the relaxation time changes with energy, and not on its length. The second set of values has scattering in proportion to the density of states, which in doped crystals missed measurements by more, nearly always falling short, and sometimes had the wrong sign. Among undoped semimetals it had the measured sign in CoSi, NbP, NbAs, TaAs and ScAs, but on r²SCAN's bands not in Fe₂VAl.", "Doping only moves the Fermi level in the static crystal's bands, which is crude at 10²¹ per cm³. Phonon drag and polarons are left out, and whether the crystal can be so doped or so heated isn't calculated."], "caution": "Some of these results are doubtful; see the notes after them.", "values": {"net_doping_per_cm3": [1e+18, 1e+19, 1e+20, 1e+21], "seebeck_coefficient_microvolt_per_K": {"300 K": [23, 22, -8, null], "600 K": [26, 23, -13, null], "900 K": [23, 20, -14, null]}, "seebeck_coefficient_with_scattering_by_density_of_states_microvolt_per_K": {"300 K": [-52, -57, -34, null], "600 K": [-58, -57, -30, null], "900 K": [-48, -47, -31, null]}, "seebeck_coefficient_by_axis_microvolt_per_K": {"a": {"300 K": [25, 24, -7, null], "600 K": [29, 26, -13, null], "900 K": [25, 22, -14, null]}, "c": {"300 K": [-9, -9, -10, null], "600 K": [-16, -16, -13, null], "900 K": [-17, -17, -14, null]}}, "conductivity_over_relaxation_time_1e18_per_ohm_m_s": {"300 K": [19, 19, 17, null], "600 K": [20, 20, 20, null], "900 K": [23, 23, 23, null]}, "conductivity_over_relaxation_time_by_axis_1e18_per_ohm_m_s": {"a": {"300 K": [27, 26, 24, null], "600 K": [29, 28, 28, null], "900 K": [33, 33, 33, null]}, "c": {"300 K": [3.9, 3.9, 4.3, null], "600 K": [4.0, 4.0, 4.3, null], "900 K": [4.1, 4.1, 4.3, null]}}, "undoped_seebeck_coefficient_microvolt_per_K": {"300 K": 23, "600 K": 26, "900 K": 23}, "undoped_seebeck_coefficient_with_scattering_by_density_of_states_microvolt_per_K": {"300 K": -51, "600 K": -58, "900 K": -48}, "undoped_seebeck_coefficient_by_axis_microvolt_per_K": {"a": {"300 K": 25, "600 K": 29, "900 K": 25}, "c": {"300 K": -9, "600 K": -16, "900 K": -17}}, "undoped_conductivity_over_relaxation_time_1e18_per_ohm_m_s": {"300 K": 19, "600 K": 21, "900 K": 23}, "undoped_conductivity_over_relaxation_time_by_axis_1e18_per_ohm_m_s": {"a": {"300 K": 27, "600 K": 29, "900 K": 33}, "c": {"300 K": 3.9, "600 K": 4.0, "900 K": 4.1}}, "undoped_carriers_of_each_sign_per_cm3": {"300 K": 7.5e+19, "600 K": 8.7e+19, "900 K": 1.1e+20}, "fermi_level_above_the_conduction_band_bottom_eV": {"300 K": [0.5, 0.51, 0.58, null], "600 K": [0.52, 0.52, 0.6, null], "900 K": [0.54, 0.55, 0.61, null]}, "conductivity_mass_in_electron_masses": {"300 K": [0.16, 0.17, 0.19, null], "600 K": [0.18, 0.18, 0.2, null], "900 K": [0.2, 0.2, 0.22, null]}, "seebeck_mass_in_electron_masses": {"300 K": [0.14, 0.14, 0.16, null], "600 K": [0.16, 0.16, 0.2, null], "900 K": [0.19, 0.19, 0.22, null]}, "highest_power_factor_over_relaxation_time_1e10_W_per_m_K2_s": {"300 K": 1.7, "600 K": 5.6, "900 K": 16}, "doping_at_that_power_factor_per_cm3": {"300 K": 3e+20, "600 K": 7e+20, "900 K": 7e+20}, "seebeck_coefficient_at_that_power_factor_microvolt_per_K": {"300 K": -24, "600 K": -31, "900 K": -52}, "overlap_of_these_bands_eV": 0.55}, "structure": {"cell": {"a": 4.888, "c": 18.296}, "sites": [["In", "3a", 0, 0, 0], ["Sn", "3a", 0, 0, 0.4709], ["Sb", "3a", 0, 0, 0.63], ["Se", "3a", 0, 0, 0.1468]], "relaxed_in": "r²SCAN+rVV10", "starting_structure": "a calculated one from the Alexandria database"}, "ground_state": {"method": "r²SCAN+rVV10", "program": "dft", "energy_above_hull_meV_per_atom": 110, "magnetic_order": "none"}, "notes_on_the_results": {"notes": ["The undoped crystal's own electrons and holes change the coefficient by 10 μV/K or more up to 10²⁰ per cm³ at 300 K, up to 10²⁰ at 600 K and up to 10²⁰ at 900 K, and the second set's often at heavier doping and lower temperature too. Those values, of which some even have their sign reversed, hang on the overlap, and on giving electrons and holes the same relaxation time. r²SCAN can close a real gap. HSE06 gives these bands no gap.", "The bands have an overlap of 0.55 eV, against an overlap of 0.50 eV without spin–orbit coupling. A narrow gap or an overlap can change much with the method, and these results with it.", "Within 0.3 eV of their bottom, the conduction bands have minima at Γ (one valley).", "If the real crystal has a gap, even HSE06 may leave it too narrow or closed, since the structure was relaxed without one, which can move the bonds that set it.", "The undoped values hang on the overlap, and the coefficient above all on the assumption that electrons and holes have the same relaxation time. At 300, 600 and 900 K the two sets disagree even in its sign, so the bands alone don't settle it.", "A null Seebeck coefficient at one doping is where the Fermi level would lie over 0.5 eV beyond the overlap, which wasn't calculated.", "The highest power factor is sought among the dopings of 10¹⁷ to 10²¹ per cm³ that give the coefficient the carriers' own sign, and leave the Fermi level within 0.5 eV of the overlap. At 600 and 900 K it is still rising at one of those limits. At 300, 600 and 900 K its coefficient is under 100 μV/K in size, so the carriers' own conduction of heat would leave a poor thermoelectric.", "The remaining notes are on the crystal's structure and ground state.", "Spin–orbit coupling takes the ground state's density of states at the Fermi level from 0.06 to 0.03 per eV per atom."]}, "run_times": {"this_property": ["r²SCAN single point, 2 runs (4 atoms): 8 s (108 k-points) and 41 s (1,936 k-points) on 4 vCPUs (Intel Xeon).", "r²SCAN single point with band energies, 3 runs (4 atoms, 432 k-points): from 11 s (bands at 15 k-points) to 15 s (bands at 209 k-points) on 4 vCPUs (Intel Xeon), summing to 40 s.", "r²SCAN single point with band energies (4 atoms, 432 k-points, bands at 655 k-points): 13 s on 16 vCPUs (Intel Xeon).", "r²SCAN+SOC single point with band energies, 4 runs (4 atoms, 500 k-points): from 20 s (bands at 152 k-points) to 39 s (bands at 202 k-points) on 16 vCPUs (Intel Xeon), summing to 2.0 min.", "BoltzTraP2, band interpolation and Boltzmann transport (4 atoms, 8 bands, 611 irreducible k-points): 23 s on 4 vCPUs (Intel Xeon).", "BoltzTraP2, band interpolation and search for valleys (4 atoms, 8 bands, 611 irreducible k-points): 20 s on 4 vCPUs (Intel Xeon).", "Together these used 44 vCPU-minutes."]}}